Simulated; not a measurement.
{"formula": "CaPtSi", "space_group": "Pnma", "property": "Bader charges", "method": {"name": "r²SCAN, with Bader's analysis of the density", "program": "our DFT code", "known_error": "In our tests on over 100 crystals, our DFT code's and VASP's mean charges of an element differed by 0.01 e in the median, and by about 0.3 e at most, in perchlorates, where our DFT code's match a calculation with all the electrons."}, "notes": ["A Bader charge is not an oxidation state: in a salt it's usually smaller, and in an alloy it also counts how the atoms share the space.", "Our own script averages the atoms' charges, and gives any maximum of the density on a bond between two like atoms of a non-metal or metalloid to those atoms.", "Electrons between the atoms, as in an electride, count as an atom's unless the density has a maximum there.", "The values leave out spin–orbit coupling.", "The remaining notes are on the crystal's structure and ground state.", "A real form can lie above another if it is made at high pressure or temperature. DFT can also misrank two forms, as r²SCAN puts rutile above anatase, and hcp Co above bcc."], "structure": {"cell": {"a": 7.144, "b": 4.355, "c": 7.184}, "sites": [["Ca", "4c", 0.0061, 0.25, 0.1882], ["Pt", "4c", 0.3099, 0.25, 0.9027], ["Si", "4c", 0.1738, 0.25, 0.5821]], "relaxed_in": "r²SCAN", "starting_structure": "a calculated one from the Materials Project"}, "values": {"mean_charges_e": {"Ca": 1.38, "Pt": -1.63, "Si": 0.25}, "mean_basin_volumes_Å3": {"Ca": 12.6, "Pt": 26.8, "Si": 16.5}}, "ground_state": {"method": "r²SCAN", "program": "our DFT code", "energy_above_hull_meV_per_atom": 61, "magnetic_order": "none"}, "notes_on_the_results": {"notes": ["The remaining notes are on the crystal's structure and ground state.", "The crystal lies 61 meV per atom above another structure of this formula, one from the Materials Project in space group P2_13."]}, "run_times": {"this_property": ["Our DFT code, r²SCAN single point with Bader charges (12 atoms, 400 k-points): 10 s on 16 vCPUs (AMD EPYC)."]}}